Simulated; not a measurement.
{"formula": "Sc3Hf3TiN8", "space_group": "R-3m", "property": "optical response and colour of a metal", "method": {"name": "r²SCAN", "program": "dft", "known_error": "In our tests on 21 metals, its reflectance near 633 nm missed the measured one by 4 percentage points in the median, but by 19 to 28 in copper, TiN and AuAl₂, and in an earlier test by 38 in VN."}, "notes": ["The spectrum is that of independent particles, without local fields or spin–orbit coupling. The free electrons' damping isn't calculated, but taken as 0.1 eV. The transitions between bands are smeared by 0.1 eV, and their lifetimes, which would smooth peaks and dips, are left out.", "A reflectance is a flat surface's at normal incidence, and the colour is that of its mirror reflection in daylight. They and ε are means over polarisations. The film is free-standing and has that mean ε, and the sunlight is AM1.5G. The sphere is far smaller than the wavelength, and a value for a range is a mean over photon energy.", "The lowest plasmon is taken as the first energy at which ε₁ rises through zero with an ε₂ under 2, or under 5 if that zero is sharp. The strongest peak of energy loss can lie far higher. Over 8 eV ε₁ often grazes zero, so the plasmon can be many eV wide, and another zero could have counted. Its energy hasn't been tested against measurement."], "values": {"unscreened_plasma_energy_of_free_electrons_eV": 3.82, "polarisation_of_plasmon_and_onset": "none, as they are those of the mean ε", "lowest_plasmon_eV": 14.29, "interband_onset_eV": null, "reflectance_percent": {"450 nm": 36, "550 nm": 25, "633 nm": 18, "650 nm": 17}, "permittivity_at_633_nm": {"ε1": 6.0, "ε2": 0.72}, "interband_ε2": {"0.5 eV": 0.99, "0.75 eV": 0.28, "1 eV": 0.18, "1.25 eV": 1.8, "1.5 eV": 0.89, "2 eV": 0.52, "3 eV": 9.5, "5 eV": 6.5}, "colour_CIELAB": {"L*": 56, "a*": -3, "b*": -16, "C*": 16}, "sunlight_absorbed_by_an_opaque_piece_percent": 66, "daylight_through_a_10_nm_film_percent": 76, "width_of_hyperbolic_range_eV": 0.0, "absorption_of_a_small_sphere_in_water_um2_per_um3": {"400 to 700 nm": 5.6, "700 to 1350 nm": 18}, "mean_interband_ε2_from_800_to_2500_nm": 0.78}, "structure": {"cell": {"a": 6.297, "c": 15.493}, "sites": [["Sc", "9d", 0.5, 0, 0.5], ["Hf", "9e", 0.5, 0, 0], ["Ti", "3a", 0, 0, 0], ["N", "6c", 0, 0, 0.2513], ["N", "18h", 0.1581, 0.8419, 0.0762]], "relaxed_in": "r²SCAN", "starting_structure": "a calculated one from the Alexandria database"}, "ground_state": {"method": "r²SCAN", "program": "dft", "energy_above_hull_meV_per_atom": 47, "magnetic_order": "none"}, "notes_on_the_results": {"notes": ["The mean ε₁ first rises through zero at 1.30 eV, but with an ε₂ of 2.5 that is too damped to count as a plasmon. With such a loss a zero counts only if its width is under a fifth of its energy, and this one's width is 0.80 eV. The lowest zero that is sharp, or has little loss, is the plasmon at 14.29 eV.", "Up to 8 eV, the mean ε₂ of the transitions between bands has local peaks of 1.8 at 1.3 eV, 9.5 at 3.0 eV and 9.3 at 7.0 eV. It is already over 1 at 0.3 eV, the lowest energy that is looked at, so no onset is given. But it falls under 1 higher up. Counting only energies below 5 eV, it stays there longest from 1.47 eV, and that stretch ends at 2.26 eV. A clear window, in which it stays under 1 just above the plasmon, is looked for only where the plasmon lies under 5 eV.", "Between 0.5 and 5 eV, a small sphere of it in water absorbs with its most prominent peak at 1.06 eV, where its cross-section for each volume is 70 μm² per μm³ and ε is −3.6 + 1.5i. The sphere's plasmon needs ε₁ near −3.5 and a small ε₂.", "From 7.87 eV to 8 eV, the highest that is looked at, ε₁ is negative for one polarisation and positive for another. But to count as hyperbolic it has to be larger in size than ε₂ in both, and no such range is 0.05 eV wide. Within that stretch it comes nearest at 7.98 eV, where ε is 0.32 + 6.7i across c and −0.41 + 7.9i along c."]}, "run_times": {"this_property": ["r²SCAN single point with independent-particle optics (15 atoms, 7×7×7 k-mesh, 177 bands, k·p interpolation between the k-points): 2.1 min on 4 vCPUs (AMD EPYC)."]}}